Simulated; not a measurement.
{"formula": "Li2B10H10", "space_group": "P6_422", "property": "surface energy and band edges", "of": {"face": "(0 0 0 1)", "termination": "2 H, with Li at 0.92 Å beneath it as cut"}, "method": {"name": "r²SCAN on a slab, with HSE06 for the band edges that are marked so", "program": "dft", "known_error": "In our tests on ten faces, ionisation energies were on average 0.4 eV off in HSE06 and 0.8 in r²SCAN, and up to 1.1 and 1.7 too low (MgO), and seven faces' affinities 0.3 and 0.4 eV off on average, and up to 0.9 and 1.2; the surface energy is untested."}, "notes": ["The cut breaks 9.3 Li–H (2.04 Å) bonds per nm², for the two new faces together.", "The slab is bare and stoichiometric. A learned potential (PET-OMat) chose its cut and starting positions, from which r²SCAN relaxed it, with its middle held. A reconstruction may have been missed.", "The remaining notes are on the crystal's structure and ground state.", "The gap in r²SCAN is typically 20 to 30% too narrow, by our tests."], "caution": "Some of these results are doubtful; see the notes after them.", "structure": {"cell": {"a": 7.033, "c": 14.694}, "sites": [["Li", "6f", 0.5, 0, 0.2446], ["B", "6i", 0.3486, 0.6972, 0], ["B", "12k", 0.1215, 0.4902, 0.2517], ["B", "12k", 0.1245, 0.3925, 0.3668], ["H", "6i", 0.2504, 0.5008, 0], ["H", "12k", 0.0886, 0.2711, 0.6033], ["H", "12k", 0.1931, 0.4626, 0.1823]], "relaxed_in": "r²SCAN", "starting_structure": "a measured one, of the deuterated compound, from the Crystallography Open Database", "slab": {"atoms": 132, "thickness_A": 29.4, "surface_cell": {"a": 7.03, "b": 7.03, "gamma": 120.0}}}, "values": {"surface_energy_J_per_m2": 0.14, "ionisation_energy_eV": 6.99, "electron_affinity_eV": 1.68, "ionisation_energy_hse06_eV": 7.42, "electron_affinity_hse06_eV": 1.42, "gap_at_face_eV": 5.32, "tensile_surface_stress_averaged_over_directions_N_per_m": 0.0, "outer_atoms_move_out_from_slab_middle_A": {"H": 0.04}}, "ground_state": {"method": "r²SCAN", "program": "dft", "energy_above_hull_meV_per_atom": 63, "magnetic_order": "none"}, "notes_on_the_results": {"notes": ["The face is weakly bound and r²SCAN lacks long-range dispersion forces, so its surface energy may be too low."]}, "run_times": {"this_property": ["The learned potential PET-OMat, first guess at the structure, which DFT may not use (66 atoms): 14 s on 4 vCPUs (AMD EPYC).", "The learned potential PET-OMat, screening and relaxations of candidate slabs, 5 runs: from 32 s (at most 128 atoms) to 13 min (at most 200 atoms, 6 faces) on 16 vCPUs (AMD EPYC), summing to 25 min.", "r²SCAN relaxation in a fixed cell, 6 runs (cell with vacuum): from 19 s (66 atoms, 9 k-points, 5 steps) to 81 s (198 atoms, 6 k-points, 6 steps) on 16 vCPUs (Intel Xeon), summing to 4.3 min.", "r²SCAN single point, 9 runs: from 11 s (66 atoms, 9 k-points, cell with vacuum) to 68 s (198 atoms, 9 k-points, cell with vacuum) on 16 vCPUs (Intel Xeon), summing to 5.2 min.", "r²SCAN single point, 3 runs (66 atoms): from 21 s (4 k-points, cell with vacuum) to 49 s (24 k-points) on 4 vCPUs (Intel Xeon), summing to 93 s.", "r²SCAN single point with band energies, 3 runs (cell with vacuum): from 63 s (132 atoms, 9 k-points, bands at 13 k-points) to 2.4 min (198 atoms, 9 k-points, bands at 15 k-points) on 16 vCPUs (Intel Xeon), summing to 5.8 min.", "r²SCAN single point with band energies (66 atoms, 18 k-points, bands at 1 k-point): 25 s on 4 vCPUs (Intel Xeon).", "HSE06 single point with band energies (66 atoms, 18 k-points, bands at 2 k-points): 72 s on 16 vCPUs (Intel Xeon).", "HSE06 single point, 2 runs (cell with vacuum): 63 s (66 atoms, 4 k-points) and 78 s (132 atoms, 2 k-points) on 16 vCPUs (Intel Xeon).", "Together these used 12 vCPU-hours.", "These runs were for 3 cuts of its faces together."]}}